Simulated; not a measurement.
{"formula": "BeCN2", "space_group": "I-4m2", "property": "point defect", "of": {"defect": "Li on Be's site"}, "method": {"name": "DD-RSH-CAM supercell at one k-point, with the atoms held where r²SCAN left them after a search in PBEsol, and corrected for its size", "program": "VASP 6.6.1, with our DFT code for the band gap and the permittivities, and pydefect 0.10.1 for the correction", "known_error": "Four deep acceptors' levels were 0.4 to 1.2 eV deeper than measured."}, "notes": ["Charges from +1 to −1 were calculated, in a supercell of 80 atoms whose images lie 9.5 Å apart. There, at one mean-value k-point, away from Γ, VASP relaxed seven defect structures with PBEsol, and then, with r²SCAN, the best at each charge that the defect held. A relaxation stops, often at its first step in the second functional, once it is predicted to gain under 4 meV more in the first or 8 meV in the second, and that gain is counted. One that runs out of steps may have up to 50 meV left. The size correction (after Kumagai and Oba) uses a static permittivity of 4.4 to 10.4 by axis.", "Only the nearest neighbours are listed, so longer bonds may be left out.", "The remaining notes are on the crystal's structure and ground state.", "The gap in r²SCAN is typically 20 to 30% too narrow, by our tests."], "caution": "Some of these results are doubtful; see the notes after them.", "structure": {"cell": {"a": 2.97, "c": 8.571}, "sites": [["Be", "2a", 0, 0, 0], ["C", "2c", 0, 0.5, 0.25], ["N", "4f", 0, 0.5, 0.1076]], "relaxed_in": "r²SCAN", "starting_structure": "a calculated one from the Alexandria database"}, "values": {"host_band_gap_eV": 6.46, "stable_charges": [0, -1], "further_charges_may_be_stable": true, "transition_levels": [{"charges": "0/-1", "above_valence_band_eV": 1.17, "below_conduction_band_eV": 5.3}]}, "ground_state": {"method": "r²SCAN", "program": "our DFT code", "energy_above_hull_meV_per_atom": 57, "magnetic_order": "none"}, "notes_on_the_results": {"notes": ["VASP then ran DD-RSH-CAM on three of the defect's structures and on the perfect cell, with the atoms held. Those are the states that were stable in r²SCAN or might become so, and the hybrid hasn't tested any other charge. The valence-band top is the perfect cell's highest level, moved by r²SCAN's step from its k-point to the true top, and the gap of 6.5 eV is DD-RSH-CAM's by our DFT code. DD-RSH-CAM's share of exact exchange falls from 100% at short range to 29% at long range, which is the inverse of the crystal's electronic permittivity, and is half way between at 0.3 Å.", "As the Fermi level rises through the gap, the defect's charge goes from 0 to −1. (0/−1) lies 1.17 eV above the valence-band top and 5.30 eV below the conduction-band bottom. No positive state was found to be stable in the gap (but no starting structure put a second hole into the first one's distortion).", "Counting from the valence-band top, the study from r²SCAN's energies, in HSE06's gap of 5.0 eV, has (0/−1) at 0.99 eV. That puts (0/−1) 4.01 eV below HSE06's conduction-band bottom. That study's energy at a charge of 0 isn't plain r²SCAN's, whose self-interaction tends to spread a carrier. The trapped hole's energy is taken from its orbital, as calculated in the same structure without that carrier.", "At a charge of −1, it has 4 N at 2.04 Å, where Be had 4 N at 1.75 Å. At a charge of 0, with one unpaired electron and 60% of the atoms' spin on three N, it has 4 N at 1.99 to 2.17 Å, where Be had 4 N at 1.75 Å.", "At a charge of 0, DD-RSH-CAM leaves a force of 1.4 eV/Å, net of any in the perfect cell, on an atom, so that state might gain up to some tenths of an eV by relaxing. With self-interaction taken out, the study in r²SCAN traps a hole 0.99 eV from the valence-band top, at a charge of 0. Methods can differ by half an eV or more on such a carrier, even on one structure.", "The remaining notes are on the crystal's structure and ground state.", "The crystal lies 57 meV per atom above another structure of this formula, one from our own calculations in space group Cmc2_1."]}, "run_times": {"this_property": ["Our DFT code, r²SCAN DFPT permittivity and Born charges with their ground state (4 atoms, 243 k-points, further k-points of its own for the field's response): 7 s on 4 vCPUs (AMD EPYC).", "Our DFT code, RPA@r²SCAN dielectric matrix at one q-point with its ground state (4 atoms, 9 k-points, 339 empty bands, 150 eV screening cutoff): 4 s on 4 vCPUs (Intel Xeon).", "Our DFT code, DD-RSH-CAM single point (4 atoms, 147 k-points): 45 s on 16 vCPUs (Intel Xeon).", "Our DFT code, DD-RSH-CAM's screened stand-in single point with band energies (4 atoms, 147 k-points, bands at 4 k-points): 46 s on 16 vCPUs (Intel Xeon).", "Our DFT code, r²SCAN single point (4 atoms, 243 k-points): 4 s on 4 vCPUs (AMD EPYC).", "Our DFT code, HSE06 single point with band energies (4 atoms, 147 k-points, bands at 4 k-points): 41 s on 16 vCPUs (AMD EPYC).", "Our DFT code, r²SCAN single point with band energies (4 atoms, 512 k-points, bands at 4 k-points): 4 s on 4 vCPUs (AMD EPYC).", "Our DFT code, r²SCAN DFPT Γ-point phonons, permittivity and Born charges with their ground state (4 atoms, 243 k-points, further k-points of its own for the field's response): 11 s on 4 vCPUs (AMD EPYC).", "pydefect, finite-size charge corrections, 11 runs: 2 to 8 s each on 4 vCPUs, summing to 56 s.", "Its runs, timed or not, include those on the perfect crystal, and the semilocal search for the defect's structures."]}}